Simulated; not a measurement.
{"formula": "Ba3Bi4O12", "space_group": "Im-3m", "property": "band gap", "method": {"name": "HSE06, without phonons or spin–orbit coupling, but for the values that name the coupling", "program": "dft", "known_error": "In our tests HSE06 closed several narrow gaps, of up to 0.3 eV, and an optical one of 0.75 eV. A zero can also be false where the real crystal has a lower symmetry."}, "notes": ["The calculation keeps the crystal's symmetry, so it could miss a gap that needs orbitals or charges to order, or atoms to pair."], "caution": "The crystal's structure or ground state is in some doubt; see the notes after the results.", "values": {"band_gap_eV": 0.0, "band_gap_with_spin_orbit_eV": 0.0}, "structure": {"cell": {"a": 8.556}, "sites": [["Ba", "6b", 0, 0.5, 0.5], ["Bi", "8c", 0.25, 0.25, 0.25], ["O", "24h", 0, 0.2612, 0.2612]], "relaxed_in": "r²SCAN", "starting_structure": "a calculated one from the Alexandria database"}, "ground_state": {"method": "r²SCAN", "program": "dft", "energy_above_hull_meV_per_atom": 21, "band_gap_eV": 0.0, "band_gap_with_spin_orbit_eV": 0.0, "magnetic_order": "none"}, "notes_on_the_results": {"notes": ["When HSE06 is made self-consistent with spin–orbit coupling, there is still no gap.", "The remaining notes are on the crystal's structure and ground state.", "The crystal's relaxation began in space group Im-3 with 19 atoms in the primitive cell, and ended within 0.03 Å of the higher symmetry of space group Im-3m.", "By the formula's charges, its Bi has a partly filled s shell, so in the real crystal those ions may split into two valences and open a gap. In our tests BaBiO₃, SrBiO₃ and BiO₂ were metals with one Bi site, but had gaps in lower forms with two."]}, "run_times": {"this_property": ["HSE06 single point with band energies (19 atoms, 4×4×4 k-mesh, bands at 2 k-points): 90 s on 16 vCPUs (AMD EPYC).", "r²SCAN+SOC single point with band energies (19 atoms, 5×5×5 k-mesh, with a search for the band edges over many further k-points): 40 s on 16 vCPUs (AMD EPYC).", "HSE06+SOC single point (19 atoms, 4×4×4 k-mesh): 5.9 min on 32 vCPUs (AMD EPYC).", "Together these used 3.7 vCPU-hours."]}}